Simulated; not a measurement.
{"formula": "MnO", "space_group": "Fm-3m", "property": "a magnetic insulator's quasiparticle gap, and each spin's band edges", "method": {"name": "spin-polarised G₀W₀, starting from the crystal as relaxed in r²SCAN+U (U = 1.7 eV on Mn)", "program": "VASP 6.6.1; our DFT code", "settings": {"start": "r²SCAN"}, "as_run": ["G₀W₀ from r²SCAN, by VASP, on its structure and magnetic order from r²SCAN+U, with the screening's full dependence on frequency and without spin–orbit coupling or phonons. The d orbitals of Mn are filled as in the ground state, but neither r²SCAN nor G₀W₀ has a U.", "The shifts are those of like states in PBEsol+U, at the edges' k-points and others near them in energy. They are found in a fixed potential, so any reordering of the d orbitals is left out."], "by_quantity": ["band gap, least direct gap: G₀W₀ from r²SCAN", "band gap: G₀W₀ from r²SCAN with spin–orbit coupling"], "spin_orbit_shift_from": {"band gap": "PBEsol+U"}, "in_general": "One step of many-body perturbation theory corrects each spin's band edges, in the ground state's magnetic order. Multiplets and phonons are left out, as is spin–orbit coupling unless named. Against 15 magnets' measured, mostly optical gaps, G₀W₀ from r²SCAN missed by 0.35 eV on average. From HSE06 it was near for Mn²⁺, and otherwise 0.8–1.8 eV too wide. In one more, nearly gapless in r²SCAN, both were far too narrow. VASP calculates every self-energy. Our own scripts extrapolate its results in mesh and basis, carry the basis's effect from state to state by a fit, interpolate between k-points, and add spin–orbit shifts from r²SCAN+U, or else PBEsol+U.", "caveats": ["In tests on several magnets, a second GW code with other pseudopotentials gave gaps up to 0.6 eV wider or narrower, which the stated numerical error doesn't cover."]}, "notes": ["G₀W₀ from r²SCAN, by VASP, on its structure and magnetic order from r²SCAN+U, with the screening's full dependence on frequency and without spin–orbit coupling or phonons. The d orbitals of Mn are filled as in the ground state, but neither r²SCAN nor G₀W₀ has a U."], "caution": "Some of these results are doubtful; see the notes after them.", "structure": {"cell": {"a": 4.442}, "sites": [["Mn", "4a", 0, 0, 0], ["O", "4b", 0.5, 0.5, 0.5]], "relaxed_in": "r²SCAN+U (U = 1.7 eV on Mn)", "starting_structure": "a measured one from the Crystallography Open Database"}, "values": {"band_gap_by_G₀W₀_from_r²SCAN_in_eV": 2.81, "least_direct_gap_within_one_spin_by_G₀W₀_from_r²SCAN_in_eV": 3.27, "splitting_of_the_conduction_edge_between_the_spins_by_G₀W₀_from_r²SCAN_in_eV": 0, "splitting_of_the_valence_edge_between_the_spins_by_G₀W₀_from_r²SCAN_in_eV": 0, "edges_in_opposite_spins_by_G₀W₀_from_r²SCAN": false, "band_gap_of_the_r²SCAN_run_from_which_G₀W₀_starts_in_eV": 1.64, "margin_from_the_conduction_edge_up_to_the_lowest_empty_d_level_by_G₀W₀_from_r²SCAN_in_eV": 1.75, "band_gap_by_G₀W₀_from_r²SCAN_with_spin–orbit_coupling_in_eV": 2.81, "splitting_of_the_conduction_edge_between_the_spins_by_G₀W₀_from_r²SCAN_with_spin–orbit_coupling_in_eV": 0, "margin_from_the_conduction_edge_up_to_the_lowest_empty_d_level_by_G₀W₀_from_r²SCAN_with_spin–orbit_coupling_in_eV": 1.75}, "notes_on_the_results": {"notes": ["Band gap by G₀W₀: 2.81 eV, indirect. The least direct gap is 3.27 eV. That is in the zone of the magnetic cell, which is twice as large as the crystal's primitive cell and folds its bands.", "By their charge within the atoms' spheres, the states at the top are 56% Mn d and 35% O p, and those at the bottom 22% O s and 17% Mn s. At the bottom, most of the charge lies between the spheres. At the k-points that were calculated, the lowest empty level with 35% or more of its charge in d orbitals lies 1.75 eV above the bottom. It has 67% in them, with most on Mn. In r²SCAN that margin is 0.85 eV. In these runs r²SCAN's own gap is 1.64 eV. The electrons' permittivity ε∞, in the RPA on r²SCAN's orbitals, is 5.1 on the finest mesh, and 5.5 on the one before. The quasiparticles' weights Z are 0.73 at the top and 0.81 at the bottom.", "Convergence: meshes of 16, 32 and 49 k-points, with the screening and the empty bands cut off at 100 eV, put the two edge states 2.38 eV apart. Extrapolating the mesh changes that by +0.01 eV, and extrapolating the basis by +0.42 eV. These steps are numerical, and only their sum is G₀W₀'s gap. The basis's effect was found on a coarse mesh, with cutoffs of up to 400 eV, and carried to these states by a fit on their orbitals. The gap's numerical error is about ±0.07 eV, mostly from the basis.", "With spin–orbit coupling and the spins along c, the gap is 2.81 eV and the lowest empty d level lies 1.75 eV above the bottom. The shifts are those of like states in PBEsol+U, at the edges' k-points and others near them in energy. They are found in a fixed potential, so any reordering of the d orbitals is left out. Self-consistent r²SCAN+U was tried first, but didn't finish, or didn't reach this state or find its like levels."], "on_the_method": {"caveats": ["Its least direct gap is in the zone of its magnetic cell, which is larger than the crystal's primitive cell and folds its bands, so an indirect gap can appear direct.", "The gap's numerical error is about ±0.07 eV, mostly from the basis."], "uncertainty_of_the_calculation": {"band gap": "0.07 eV"}}}, "run_times": {"this_calculation": ["Our DFT code, r²SCAN+U single point with band energies (4 atoms, 864 k-points, bands at 11 k-points, spin-polarised): 5 s on 4 vCPUs (Intel Xeon)."]}}